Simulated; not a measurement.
{"formula": "Fe2O2(TeO3)", "space_group": "P2_1/c", "property": "altermagnetism and spin splitting", "method": {"name": "r²SCAN+U (U = 2.5 eV on Fe)", "program": "dft", "known_error": "Its classing of a given order agreed with a second analysis for all 137 antiferromagnets in our tests, so it is as sure as the calculated order and structure."}, "notes": ["The values leave out spin–orbit coupling.", "The remaining notes are on the crystal's structure and ground state.", "In our tests on oxides, the gap in r²SCAN with a U missed measured ones by 0.5 eV on average, and was about as often too wide as too narrow.", "r²SCAN+U can choose the wrong magnetic order, or give one to a crystal that really has none."], "structure": {"cell": {"a": 7.699, "b": 4.955, "c": 10.878, "beta": 103.07}, "sites": [["Fe", "4e", 0.0322, 0.0634, 0.3675], ["Fe", "4e", 0.1838, 0.04, 0.0928], ["Te", "4e", 0.3582, 0.5513, 0.3359], ["O", "4e", 0.0519, 0.7505, 0.4847], ["O", "4e", 0.0945, 0.625, 0.7308], ["O", "4e", 0.2321, 0.1056, 0.6851], ["O", "4e", 0.2594, 0.2078, 0.9362], ["O", "4e", 0.4233, 0.6293, 0.6576]], "relaxed_in": "r²SCAN+U (U = 2.5 eV on Fe)", "starting_structure": "a calculated one from the Materials Project"}, "values": {"is_altermagnet": false, "largest_spin_moment_within_a_sphere_μB": 3.95, "best_other_order_less_best_altermagnet_meV_per_magnetic_atom": -31}, "ground_state": {"method": "r²SCAN+U", "program": "dft", "energy_above_hull_meV_per_atom": 1, "magnetic_order": "antiferromagnetic"}, "notes_on_the_results": {"notes": ["In the calculated order, spins are parallel out to 2.98 Å, and opposed in all of the Fe1–Fe1 pairs at 3.10 Å and in all of the Fe2–Fe2 pairs at 3.11 Å. An element's sites are numbered as they come in the structure. The real crystal's pattern can be another.", "It isn't an altermagnet, since an inversion takes one spin's atoms to the other's, which makes the two spins' bands the same at every k-point. Of the orders that were searched, the best altermagnet lies 31 meV per Fe higher. That compares the best order of each sort on the structure and k-points of the search's rougher runs, and so leaves out what each gains by relaxing."]}}